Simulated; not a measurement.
{"formula": "Ti5Mn4Pt", "space_group": "P4/mmm", "property": "magnetocrystalline anisotropy and orbital moments", "method": {"name": "r²SCAN with spin–orbit coupling, in the projected form, by second variation, summed by tetrahedra", "program": "dft", "known_error": "On 20 ferromagnetic metals in our tests, given their measured structures and orders, it had the measured easy direction for 16 and the anisotropy constant within a factor of two for 10, but another order can reverse its sign. r²SCAN has no unique form for spins that can tilt. On 60 random magnets with small cells, in the DFT code but with smearing, older PAW data and coarser k-meshes, the spin–orbit part in its multicollinear form, which we trust less, differed from the projected form's by a median of 21%, and had the other sign for 6. In the projected form, second variation came within 10% of self-consistent runs for 56 of the 58 of those that had both."}, "notes": ["With so heavy an element, second variation can be a third off a self-consistent result.", "The anisotropy is for 0 K, and includes the dipolar energy. We haven't tested the orbital moments against measurements.", "The remaining notes are on the crystal's structure and ground state.", "r²SCAN can give a metal moments that are too large, or that the real one lacks, and can choose the wrong order."], "caution": "The crystal's structure or ground state is in some doubt; see the notes after the results.", "values": {"anisotropy_constant_MJ_per_m3": -0.17, "anisotropy_energy_meV_per_magnetic_atom": -0.073, "easy_plane_at_right_angles_to": "c", "direction_is_clear_of_the_k_point_error": true, "orbital_moments_μB": {"spins along c": {"Ti1": -0.01, "Ti2": -0.007, "Mn1": 0.011, "Mn2": 0.005}, "spins along a": {"Ti1": -0.011, "Ti2": -0.009, "Mn1": 0.011, "Mn2": 0.003}}}, "structure": {"cell": {"a": 3.027, "c": 15.166}, "sites": [["Ti", "1a", 0, 0, 0], ["Ti", "2g", 0, 0, 0.202], ["Ti", "2g", 0, 0, 0.3891], ["Mn", "2h", 0.5, 0.5, 0.0986], ["Mn", "2h", 0.5, 0.5, 0.3002], ["Pt", "1d", 0.5, 0.5, 0.5]], "relaxed_in": "r²SCAN", "starting_structure": "a calculated one from the Alexandria database"}, "ground_state": {"method": "r²SCAN", "program": "dft", "energy_above_hull_meV_per_atom": null, "magnetic_order": "antiferromagnetic", "kind_of_order_is_decided_in_this_method": false}, "notes_on_the_results": {"notes": ["In the calculated order, spins are parallel out to 12.11 Å, and opposed in all of the Mn1–Mn1 pairs at 12.18 Å and in none at 12.48 Å. That leaves out the Mn atoms with smaller moments. An element's sites are numbered as they come in the structure. The real crystal's pattern can be another.", "Spin–orbit coupling is added to the collinear state by second variation. In r²SCAN the spin moments within atomic spheres are Ti1 ±0.88, Ti2 ±0.56, Ti3 ±0.15, Mn1 ±2.25, Mn2 ±0.38 μB. The magnetic atoms are taken to be those of Mn1.", "The spins lie in the plane at right angles to c. Along c they cost 0.073 meV per magnetic atom more, so K = −0.168 MJ/m³, to within about 0.036 from the k-points and how they are summed.", "In meV per magnetic atom, the energy along a less that along c is made of −0.051 from spin–orbit coupling in second variation with smearing, −0.002 from removing the smearing and −0.020 from the dipolar fields between the atoms (without a sample's shape). Half the change in each element's spin–orbit energy is Ti +0.008, Mn −0.019, Pt −0.038. That splits what two elements cause together equally between them, and would add up to the first part if second order were exact.", "Orbital moments are means over a site's atoms, projected on orthogonalised (Löwdin) atomic orbitals, in second variation, and positive where parallel to the atom's spin.", "The dipolar part is summed over the spin density of the run without spin–orbit coupling. It leaves out each atom's field on itself, taking an atom to be all the points that lie nearest to it. With touching spheres as the atoms, it would be −0.019 meV per magnetic atom, in place of −0.020.", "In its projected form, r²SCAN sees the spin density only along the direction that is being tested, so a tilt of the spins away from that direction has no exchange field.", "The finest k-mesh has 1,296 points. The directions' energies are summed on it by tetrahedra, which have no smearing but converge more slowly with the k-mesh. The density, the spin and orbital moments and the elements' shares have a Gaussian smearing of 0.1 eV. The PAW data and the cutoff, of 627 eV, are the defaults of the DFT code.", "The remaining notes are on the crystal's structure and ground state.", "The magnetic order is undecided, since the lowest states are too close to rank with confidence.", "The energy above the hull isn't given."]}, "run_times": {"this_property": ["r²SCAN single point (20 atoms, 162 k-points, spin-polarised): 1.8 min on 8 vCPUs (Intel Xeon).", "NumPy and SciPy, dipolar sum over the spin density: 19 s on 8 vCPUs (Intel Xeon).", "r²SCAN single point with force-theorem magnetic anisotropy, continued from the converged state, 2 runs (20 atoms, 162 k-points, spin-polarised): 5.2 min and 15 min (1,296-point k-mesh for the non-self-consistent bands) on 8 vCPUs (Intel Xeon).", "Together these used 3.0 vCPU-hours."]}}